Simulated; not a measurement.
{"pair": "Fe–Ba", "atomic_numbers": [26, 56], "series": ["Short-range repulsion between Fe and another atom", "Short-range repulsion between Ba and another atom"], "about": "The energy of two neutral atoms as they're pushed together, over that of the separate atoms in the same method. It sets how an ion scatters and slows in plasma etching, sputtering and implantation. Each value is that of the lowest electronic state found with the nuclei at rest. A real collision can be too fast to stay in that state, and can eject electrons, and in a solid the neighbours change the last few eV.", "method": "All-electron calculations in PySCF, spin-unrestricted, with scalar relativity (spin-free X2C), Gaussian nuclei, density fitting and no spin–orbit coupling. The basis is Dyall's uncontracted all-electron triple-zeta one, to which we added even-tempered diffuse functions, and d and f functions in its gaps. It has no counterpoise correction. Of the functionals, r²SCAN is the main one, and only ωB97M-V has a term for dispersion.", "search": "At each distance r²SCAN searched the spins and the numbers of filled σ, π, δ and φ orbitals, in the like double-zeta basis, with real orbitals and the symmetry C2v. It moved one electron at a time, tried the neighbouring distances' configurations and orbitals, and tried opposite spins on the two atoms. The other methods ranked up to twelve of its configurations within 2 eV of its lowest, in that basis. Its own lowest few and each of theirs were then run in the triple-zeta basis, where each method gives its lowest. They all start from r²SCAN's orbitals, so they can miss a state that it puts higher or lacks, as where Hartree–Fock would part the two spins further, or slide into another of the same symmetry. No solution's stability was tested, so one may be a saddle point, and too high. For each free atom, up to eight within 2 eV were run in every method. A d-block atom was also run from every high-spin filling of its s and d orbitals, and of their hybrids. Under about 100 eV, Hartree–Fock then made a like search of its own for the pair, and gives the lower of its two results. MP2 and CCSD(T) weren't run on that search's states.", "correlated_methods": "CCSD(T) is unrestricted MP2 in the triple-zeta basis, plus the difference between CCSD(T) and MP2 in the double-zeta one, without its highest empty orbitals. For the pair it's the lowest over the configurations that are lowest in r²SCAN, ωB97M-V or MP2. A run with an amplitude over 0.6 has broken down, and isn't counted, for the pair or for an atom. CCSD(T) also needs the same Hartree–Fock determinant in both bases. So under 100 eV it isn't given where a jump in the difference between their MP2 correlation energies suggests otherwise, as at about 0.2% of points. MP2 and CCSD(T) correlate the outer 36 of the 82 electrons, and are given only at distances where a gap still lies between those and the rest. In MP2 tests of four heavy pairs that freeze shallow shells, that raised the repulsion by up to 4% at 20 to 110 eV, and by up to 16% at a few eV.", "formulas": "ZBL, Kr–C and Molière aren't calculations of this pair. They're the general screened Coulomb formulas that simulators of sputtering and implantation use, with the last two on Firsov's screening length, as in SDTrimSP's manual (Mutzke et al., report IPP 2019-02).", "numerical_checks": "A sample of 89 pairs was searched again, about twice as widely. Atoms with open d shells are the hardest to search, and there is one such atom in 39 of those pairs, and two in 14. Of the sample's 1845 distances, the second search was over 0.05 eV lower at 5 (at worst by 0.08 eV, for Mg–La at 2.2 Å, or 4% of its energy of 2.11 eV), and the first at 4 (at worst by 0.12 eV, for Br–Zr at 2 Å, or 7.1% of its energy of -1.67 eV). At 24 test geometries of 12 pairs, a much finer grid, exact integrals on the same density, and dropping fewer nearly dependent functions each moved r²SCAN's repulsion by at most 0.004 eV, and at most 0.7%.", "lab_check": "This sort of pair hasn't been checked against measurements, which we have only for pairs of noble gases. Pairs of noble gases missed our check against 26 curves of 14 pairs, which were fitted to the scattering of fast beams between 1954 and 1974, and mostly come from one review (Leonas, Sov. Phys. Usp. 15, 266 (1973)). At the middles of those curves, from 0.4 to 78 eV, r²SCAN's closest approach is off by a mean 5.4% (the mark was 5%, the signed mean is +3.7% and the worst 13%), CCSD(T)'s by 5.4% and the ZBL formula's by 9.7%. In its changes between pairs, of a mean 0.61 Å, r²SCAN is off by 21% (the mark was a third), with the right sign in 219 of the 222 over 0.1 Å.", "doubts": ["Some of these results are doubtful; see the notes after them."], "free_atoms_in_r²SCAN": {"Fe": {"spin": 4, "highest_filled_level_eV": -4.53}, "Ba": {"spin": 0, "highest_filled_level_eV": -3.21}}, "energies_eV": [{"distance_Å": 0.3, "r²SCAN": 8868.6, "LDA": 8845.7, "PBE0": 8864.1, "ωB97M-V": 8869.3, "Hartree–Fock": 8882.7, "ZBL": 9166.7, "Kr–C": 8772.3, "Molière": 9254.2}, {"distance_Å": 0.35, "r²SCAN": 5969.0, "LDA": 5947.5, "PBE0": 5966.2, "ωB97M-V": 5971.1, "Hartree–Fock": 5987.7, "ZBL": 6158.4, "Kr–C": 5892.3, "Molière": 6494.9}, {"distance_Å": 0.4, "r²SCAN": 4182.6, "LDA": 4165.7, "PBE0": 4181.1, "ωB97M-V": 4185.3, "Hartree–Fock": 4200.7, "MP2": 4192.3, "CCSD(T)": 4194.2, "ZBL": 4281.2, "Kr–C": 4085.5, "Molière": 4702.3}, {"distance_Å": 0.45, "r²SCAN": 2974.7, "LDA": 2961.1, "PBE0": 2973.5, "ωB97M-V": 2977.4, "Hartree–Fock": 2989.7, "MP2": 2983.1, "CCSD(T)": 2984.4, "ZBL": 3058.8, "Kr–C": 2906.1, "Molière": 3480.9}, {"distance_Å": 0.5, "r²SCAN": 2119.8, "LDA": 2108.7, "PBE0": 2118.9, "ωB97M-V": 2122.4, "Hartree–Fock": 2132.1, "MP2": 2126.0, "CCSD(T)": 2127.3, "ZBL": 2234.7, "Kr–C": 2111.6, "Molière": 2619.2}, {"distance_Å": 0.6, "r²SCAN": 1142.7, "LDA": 1134.7, "PBE0": 1142.9, "ωB97M-V": 1145.7, "Hartree–Fock": 1155.0, "MP2": 1148.1, "CCSD(T)": 1149.7, "ZBL": 1256.7, "Kr–C": 1173.3, "Molière": 1535.0}, {"distance_Å": 0.7, "r²SCAN": 667.4, "LDA": 660.4, "PBE0": 668.4, "ωB97M-V": 670.5, "Hartree–Fock": 682.4, "MP2": 671.4, "CCSD(T)": 674.3, "ZBL": 744.8, "Kr–C": 687.2, "Molière": 928.7}, {"distance_Å": 0.8, "r²SCAN": 401.6, "LDA": 395.6, "PBE0": 402.7, "ωB97M-V": 404.5, "Hartree–Fock": 416.6, "MP2": 404.0, "CCSD(T)": 407.6, "ZBL": 458.9, "Kr–C": 418.4, "Molière": 574.3}, {"distance_Å": 0.9, "r²SCAN": 239.8, "LDA": 234.8, "PBE0": 241.1, "ωB97M-V": 242.6, "Hartree–Fock": 254.0, "MP2": 240.8, "CCSD(T)": 244.8, "ZBL": 291.5, "Kr–C": 262.3, "Molière": 360.9}, {"distance_Å": 1.0, "r²SCAN": 144.2, "LDA": 139.9, "PBE0": 145.6, "ωB97M-V": 146.8, "Hartree–Fock": 157.8, "MP2": 144.0, "CCSD(T)": 148.4, "ZBL": 189.8, "Kr–C": 168.0, "Molière": 229.7}, {"distance_Å": 1.1, "r²SCAN": 88.04, "LDA": 84.25, "PBE0": 89.48, "ωB97M-V": 90.46, "Hartree–Fock": 101.0, "MP2": 87.16, "CCSD(T)": 91.67, "ZBL": 126.4, "Kr–C": 109.3, "Molière": 147.7}, {"distance_Å": 1.2, "r²SCAN": 54.21, "LDA": 50.76, "PBE0": 55.57, "ωB97M-V": 56.39, "Hartree–Fock": 66.59, "MP2": 52.5, "CCSD(T)": 57.31, "ZBL": 85.73, "Kr–C": 72.08, "Molière": 95.74}, {"distance_Å": 1.3, "r²SCAN": 33.3, "LDA": 30.11, "PBE0": 34.63, "ωB97M-V": 35.34, "Hartree–Fock": 45.24, "MP2": 30.57, "CCSD(T)": 35.99, "ZBL": 59.19, "Kr–C": 47.99, "Molière": 62.5}, {"distance_Å": 1.4, "r²SCAN": 20.17, "LDA": 17.18, "PBE0": 21.51, "ωB97M-V": 22.15, "Hartree–Fock": 31.11, "MP2": 16.29, "CCSD(T)": 22.54, "ZBL": 41.53, "Kr–C": 32.21, "Molière": 41.05}, {"distance_Å": 1.5, "r²SCAN": 11.91, "LDA": 9.073, "PBE0": 13.26, "ωB97M-V": 13.87, "Hartree–Fock": 22.15, "MP2": 6.866, "CCSD(T)": 14.03, "ZBL": 29.56, "Kr–C": 21.75, "Molière": 27.09}, {"distance_Å": 1.6, "r²SCAN": 6.804, "LDA": 4.093, "PBE0": 8.076, "ωB97M-V": 8.754, "Hartree–Fock": 16.45, "MP2": 1.05, "CCSD(T)": 8.823, "ZBL": 21.33, "Kr–C": 14.77, "Molière": 17.96}, {"distance_Å": 1.8, "r²SCAN": 1.272, "LDA": -0.553, "PBE0": 2.566, "ωB97M-V": 3.216, "Hartree–Fock": 9.687, "MP2": -0.396, "CCSD(T)": 3.261, "ZBL": 11.5, "Kr–C": 6.895, "Molière": 7.987}, {"distance_Å": 2.0, "r²SCAN": -0.469, "LDA": -2.074, "PBE0": 0.808, "ωB97M-V": 1.452, "Hartree–Fock": 6.088, "MP2": 2.336, "CCSD(T)": 1.323, "ZBL": 6.45, "Kr–C": 3.263, "Molière": 3.595}, {"distance_Å": 2.2, "r²SCAN": -0.921, "LDA": -2.264, "PBE0": 0.135, "ωB97M-V": 0.866, "Hartree–Fock": 4.016, "MP2": -0.29, "CCSD(T)": 0.732, "ZBL": 3.732, "Kr–C": 1.56, "Molière": 1.635}], "closest_approach": {"about": "The turning point of a head-on collision with that energy in the centre-of-mass frame, by interpolating each method's energies.", "values": [{"energy_eV": 1, "distance_Å": {"r²SCAN": 1.82, "LDA": 1.706, "PBE0": 1.967, "ωB97M-V": 2.134, "MP2": 2.108, "CCSD(T)": 2.084, "ZBL": 2.717, "Kr–C": 2.322, "Molière": 2.326}, "formulas'_errors_in_%_of_r²SCAN's_distance": {"ZBL": 49.3, "Kr–C": 27.6, "Molière": 27.8}, "of_the_methods_but_Hartree–Fock": {"spread_in_%_of_r²SCAN's_distance": 23.5, "against_ZBL": "all stop the atoms closer together"}}, {"energy_eV": 3, "distance_Å": {"r²SCAN": 1.711, "LDA": 1.632, "PBE0": 1.773, "ωB97M-V": 1.816, "MP2": 1.549, "CCSD(T)": 1.818, "ZBL": 2.282, "Kr–C": 2.023, "Molière": 2.046}, "formulas'_errors_in_%_of_r²SCAN's_distance": {"ZBL": 33.4, "Kr–C": 18.2, "Molière": 19.5}, "of_the_methods_but_Hartree–Fock": {"spread_in_%_of_r²SCAN's_distance": 15.7, "against_ZBL": "all stop the atoms closer together"}}, {"energy_eV": 10, "distance_Å": {"r²SCAN": 1.533, "LDA": 1.486, "PBE0": 1.558, "ωB97M-V": 1.572, "Hartree–Fock": 1.787, "MP2": 1.462, "CCSD(T)": 1.573, "ZBL": 1.847, "Kr–C": 1.702, "Molière": 1.744}, "formulas'_errors_in_%_of_r²SCAN's_distance": {"ZBL": 20.5, "Kr–C": 11.1, "Molière": 13.8}, "of_the_methods_but_Hartree–Fock": {"spread_in_%_of_r²SCAN's_distance": 7.2, "against_ZBL": "all stop the atoms closer together"}}, {"energy_eV": 30, "distance_Å": {"r²SCAN": 1.321, "LDA": 1.301, "PBE0": 1.33, "ωB97M-V": 1.335, "Hartree–Fock": 1.41, "MP2": 1.303, "CCSD(T)": 1.339, "ZBL": 1.496, "Kr–C": 1.418, "Molière": 1.475}, "formulas'_errors_in_%_of_r²SCAN's_distance": {"ZBL": 13.2, "Kr–C": 7.3, "Molière": 11.7}, "of_the_methods_but_Hartree–Fock": {"spread_in_%_of_r²SCAN's_distance": 2.9, "against_ZBL": "all stop the atoms closer together"}}, {"energy_eV": 100, "distance_Å": {"r²SCAN": 1.074, "LDA": 1.066, "PBE0": 1.077, "ωB97M-V": 1.079, "Hartree–Fock": 1.102, "MP2": 1.073, "CCSD(T)": 1.082, "ZBL": 1.16, "Kr–C": 1.121, "Molière": 1.19}, "formulas'_errors_in_%_of_r²SCAN's_distance": {"ZBL": 8.0, "Kr–C": 4.4, "Molière": 10.8}, "of_the_methods_but_Hartree–Fock": {"spread_in_%_of_r²SCAN's_distance": 1.5, "against_ZBL": "all stop the atoms closer together"}}, {"energy_eV": 300, "distance_Å": {"r²SCAN": 0.857, "LDA": 0.853, "PBE0": 0.857, "ωB97M-V": 0.858, "Hartree–Fock": 0.866, "MP2": 0.858, "CCSD(T)": 0.86, "ZBL": 0.893, "Kr–C": 0.871, "Molière": 0.941}, "formulas'_errors_in_%_of_r²SCAN's_distance": {"ZBL": 4.3, "Kr–C": 1.7, "Molière": 9.8}, "of_the_methods_but_Hartree–Fock": {"spread_in_%_of_r²SCAN's_distance": 0.8, "against_ZBL": "all stop the atoms closer together"}}, {"energy_eV": 1000, "distance_Å": {"r²SCAN": 0.624, "LDA": 0.622, "PBE0": 0.624, "ωB97M-V": 0.624, "Hartree–Fock": 0.626, "MP2": 0.625, "CCSD(T)": 0.625, "ZBL": 0.643, "Kr–C": 0.629, "Molière": 0.685}, "formulas'_errors_in_%_of_r²SCAN's_distance": {"ZBL": 3.0, "Kr–C": 0.8, "Molière": 9.8}, "of_the_methods_but_Hartree–Fock": {"spread_in_%_of_r²SCAN's_distance": 0.4, "against_ZBL": "all stop the atoms closer together"}}, {"energy_eV": 3000, "distance_Å": {"r²SCAN": 0.4488, "LDA": 0.4481, "PBE0": 0.4487, "ωB97M-V": 0.4489, "Hartree–Fock": 0.4495, "MP2": 0.4492, "CCSD(T)": 0.4492, "ZBL": 0.453, "Kr–C": 0.4452, "Molière": 0.4758}, "formulas'_errors_in_%_of_r²SCAN's_distance": {"ZBL": 0.9, "Kr–C": -0.8, "Molière": 6.0}, "of_the_methods_but_Hartree–Fock": {"spread_in_%_of_r²SCAN's_distance": 0.3, "against_ZBL": "all stop the atoms closer together"}}]}, "momentum_transfer_cross_section": {"about": "The classical scattering integral of 1 − cos θ over the impact area, at that energy in the centre-of-mass frame, by our own quadrature. A calculated curve counts only where it's positive, so the pair's attraction is left out. The nuclear stopping is the energy that the moving atom loses to one at rest, integrated over the impact area, and so is that area times half its loss in a head-on collision. It's for the elements' mean masses, and leaves out electronic stopping.", "values": [{"energy_eV": 100, "area_Å²": {"r²SCAN": 4.14, "LDA": 4.08, "PBE0": 4.16, "MP2": 4.15, "ZBL": 4.92, "Kr–C": 4.56, "Molière": 5.07}, "formulas'_errors_in_%_of_r²SCAN's_area": {"ZBL": 18.8, "Kr–C": 10.2, "Molière": 22.3}, "nuclear_stopping": {"Fe on Ba": {"energy_in_the_laboratory_eV": 141, "eV_Å²": {"r²SCAN": 240.0, "ZBL": 285.0}}, "Ba on Fe": {"energy_in_the_laboratory_eV": 346, "eV_Å²": {"r²SCAN": 589.0, "ZBL": 700.0}}}}, {"energy_eV": 300, "area_Å²": {"r²SCAN": 2.7, "LDA": 2.68, "PBE0": 2.7, "MP2": 2.72, "ZBL": 2.99, "Kr–C": 2.84, "Molière": 3.27}, "formulas'_errors_in_%_of_r²SCAN's_area": {"ZBL": 11.0, "Kr–C": 5.2, "Molière": 21.2}, "nuclear_stopping": {"Fe on Ba": {"energy_in_the_laboratory_eV": 422, "eV_Å²": {"r²SCAN": 468.0, "ZBL": 519.0}}, "Ba on Fe": {"energy_in_the_laboratory_eV": 1038, "eV_Å²": {"r²SCAN": 1150.0, "ZBL": 1280.0}}}}, {"energy_eV": 1000, "area_Å²": {"r²SCAN": 1.52, "LDA": 1.51, "PBE0": 1.52, "MP2": 1.52, "ZBL": 1.61, "Kr–C": 1.54, "Molière": 1.82}, "formulas'_errors_in_%_of_r²SCAN's_area": {"ZBL": 6.0, "Kr–C": 1.4, "Molière": 20.2}, "nuclear_stopping": {"Fe on Ba": {"energy_in_the_laboratory_eV": 1407, "eV_Å²": {"r²SCAN": 877.0, "ZBL": 930.0}}, "Ba on Fe": {"energy_in_the_laboratory_eV": 3459, "eV_Å²": {"r²SCAN": 2160.0, "ZBL": 2290.0}}}}, {"energy_eV": 3000, "area_Å²": {"r²SCAN": 0.804, "LDA": 0.802, "PBE0": 0.804, "MP2": 0.807, "ZBL": 0.834, "Kr–C": 0.803, "Molière": 0.941}, "formulas'_errors_in_%_of_r²SCAN's_area": {"ZBL": 3.7, "Kr–C": -0.1, "Molière": 17.0}, "nuclear_stopping": {"Fe on Ba": {"energy_in_the_laboratory_eV": 4220, "eV_Å²": {"r²SCAN": 1390.0, "ZBL": 1450.0}}, "Ba on Fe": {"energy_in_the_laboratory_eV": 10377, "eV_Å²": {"r²SCAN": 3430.0, "ZBL": 3560.0}}}}]}, "electronic_states": {"about": "In r²SCAN. The screening is the energy as a share of the bare nuclei's repulsion. The spin is the excess of electrons with one spin over those with the other, or 2S. Where S² is well over S(S + 1), the determinant mixes several spin states, and its spin needn't be the true ground state's. Other methods' spins are given where their lowest configuration's differs. A dipole is positive if the second atom's end is. The next configuration's energy is over the lowest's, and is given only where one that was run lies within 1 eV. It has to differ in its numbers of σ, π, δ or φ electrons, or of doubly filled orbitals.", "values": [{"distance_Å": 0.3, "screening": 0.127, "electrons": "32 σ, 32 π, 14 δ, 4 φ", "spin": 2, "S²": 2.01, "highest_filled_level_eV": -3.51, "dipole_D": 2.62, "next_configuration_eV": 0.11, "starts_tried": 23}, {"distance_Å": 0.35, "screening": 0.0996, "electrons": "31 σ, 36 π, 12 δ, 3 φ", "spin": 2, "S²": 2.01, "highest_filled_level_eV": -5.53, "dipole_D": 0.99, "starts_tried": 18}, {"distance_Å": 0.4, "screening": 0.0798, "electrons": "32 σ, 36 π, 12 δ, 2 φ", "spin": 0, "S²": 1.0, "highest_filled_level_eV": -7.15, "dipole_D": -0.18, "spin_in_other_methods": {"LDA": 2, "PBE0": 2, "ωB97M-V": 2, "Hartree–Fock": 2, "MP2": 2, "CCSD(T)": 2}, "next_configuration_eV": 0.96, "starts_tried": 16}, {"distance_Å": 0.45, "screening": 0.0638, "electrons": "32 σ, 36 π, 13 δ, 1 φ", "spin": 2, "S²": 2.01, "highest_filled_level_eV": -2.94, "dipole_D": 0.06, "next_configuration_eV": 0.69, "starts_tried": 24}, {"distance_Å": 0.5, "screening": 0.0506, "electrons": "32 σ, 36 π, 14 δ", "spin": 0, "S²": 1.03, "highest_filled_level_eV": -2.83, "dipole_D": -0.48, "spin_in_other_methods": {"LDA": 2, "PBE0": 2, "ωB97M-V": 2, "Hartree–Fock": 2, "MP2": 2, "CCSD(T)": 2}, "next_configuration_eV": 0.36, "starts_tried": 19}, {"distance_Å": 0.6, "screening": 0.0327, "electrons": "33 σ, 36 π, 13 δ", "spin": 2, "S²": 2.01, "highest_filled_level_eV": -2.46, "dipole_D": 0.4, "next_configuration_eV": 0.49, "starts_tried": 18}, {"distance_Å": 0.7, "screening": 0.0223, "electrons": "34 σ, 36 π, 12 δ", "spin": 0, "S²": 0.0, "highest_filled_level_eV": -2.15, "dipole_D": -1.48, "starts_tried": 13}, {"distance_Å": 0.8, "screening": 0.0153, "electrons": "34 σ, 36 π, 12 δ", "spin": 0, "S²": 0.0, "highest_filled_level_eV": -3.6, "dipole_D": 1.07, "starts_tried": 6}, {"distance_Å": 0.9, "screening": 0.0103, "electrons": "34 σ, 36 π, 12 δ", "spin": 0, "S²": 0.0, "highest_filled_level_eV": -3.92, "dipole_D": 2.37, "starts_tried": 6}, {"distance_Å": 1.0, "screening": 0.00688, "electrons": "34 σ, 36 π, 12 δ", "spin": 0, "S²": 0.0, "highest_filled_level_eV": -3.89, "dipole_D": 1.54, "starts_tried": 6}, {"distance_Å": 1.1, "screening": 0.00462, "electrons": "34 σ, 36 π, 12 δ", "spin": 0, "S²": 0.0, "highest_filled_level_eV": -4.4, "dipole_D": 0.36, "starts_tried": 5}, {"distance_Å": 1.2, "screening": 0.0031, "electrons": "34 σ, 36 π, 12 δ", "spin": 0, "S²": 0.0, "highest_filled_level_eV": -4.56, "dipole_D": 0.19, "starts_tried": 8}, {"distance_Å": 1.3, "screening": 0.00207, "electrons": "34 σ, 36 π, 12 δ", "spin": 0, "S²": 0.0, "highest_filled_level_eV": -3.54, "dipole_D": 0.37, "spin_in_other_methods": {"Hartree–Fock": 2}, "starts_tried": 15}, {"distance_Å": 1.4, "screening": 0.00135, "electrons": "34 σ, 36 π, 12 δ", "spin": 0, "S²": 0.0, "highest_filled_level_eV": -2.89, "dipole_D": 0.55, "spin_in_other_methods": {"Hartree–Fock": 2}, "starts_tried": 15}, {"distance_Å": 1.5, "screening": 0.000852, "electrons": "34 σ, 36 π, 12 δ", "spin": 0, "S²": 0.0, "highest_filled_level_eV": -2.44, "dipole_D": 0.79, "spin_in_other_methods": {"Hartree–Fock": 2}, "next_configuration_eV": 0.64, "starts_tried": 15}, {"distance_Å": 1.6, "screening": 0.000519, "electrons": "34 σ, 36 π, 12 δ", "spin": 0, "S²": 0.0, "highest_filled_level_eV": -2.13, "dipole_D": 1.14, "spin_in_other_methods": {"PBE0": 2, "Hartree–Fock": 2}, "next_configuration_eV": 0.06, "starts_tried": 17}, {"distance_Å": 1.8, "screening": 0.000109, "electrons": "35 σ, 36 π, 11 δ", "spin": 2, "S²": 2.05, "highest_filled_level_eV": -2.94, "dipole_D": 5.54, "spin_in_other_methods": {"Hartree–Fock": 4}, "next_configuration_eV": 0.61, "starts_tried": 19}, {"distance_Å": 2.0, "screening": -4.48e-05, "electrons": "35 σ, 36 π, 11 δ", "spin": 2, "S²": 2.19, "highest_filled_level_eV": -2.92, "dipole_D": 6.01, "spin_in_other_methods": {"Hartree–Fock": 4, "MP2": 4}, "starts_tried": 15}, {"distance_Å": 2.2, "screening": -9.67e-05, "electrons": "35 σ, 36 π, 11 δ", "spin": 2, "S²": 2.44, "highest_filled_level_eV": -2.68, "dipole_D": 6.1, "spin_in_other_methods": {"MP2": 4}, "next_configuration_eV": 0.13, "starts_tried": 20}]}, "convergence_with_the_basis": [{"distance_Å": 0.45, "r²SCAN_eV": {"double_zeta": 3032.4, "triple_zeta": 2974.7, "quadruple_zeta": 2962.2}, "triple_over_quadruple_in_%": 0.4}, {"distance_Å": 0.9, "r²SCAN_eV": {"double_zeta": 246.0, "triple_zeta": 239.8, "quadruple_zeta": 239.1}, "triple_over_quadruple_in_%": 0.3}, {"distance_Å": 1.3, "r²SCAN_eV": {"double_zeta": 34.72, "triple_zeta": 33.3, "quadruple_zeta": 33.01}, "triple_over_quadruple_in_%": 0.9}, {"distance_Å": 1.8, "r²SCAN_eV": {"double_zeta": 1.448, "triple_zeta": 1.272, "quadruple_zeta": 1.215}, "triple_over_quadruple_in_%": 4.7}], "against_VASP": {"about": "How close VASP's PAW files can come. These are other runs than those above: r²SCAN without spin and with Fermi smearing of 0.3 eV, for the pair and its atoms, so that both codes treat spin and occupations alike. The values are free energies. VASP had its PBE-made files, a cubic box of 11 Å and the stated cutoff. Its error is against PySCF with all electrons, and includes those of its frozen cores, its overlapping spheres, its cutoff and its box, and that of PySCF's basis. The box's reached 3.5% in tests with Cs, at 3 eV. VASP's error is given as a percentage only where the all-electron repulsion is over 3 eV. A null is a run that didn't converge or finish, as VASP's may not where its spheres overlap far.", "values": [{"distance_Å": 1.0, "all_electrons_eV": 141.5, "VASP_eV": {"Fe and Ba_sv at 400 eV": 170.0, "Fe_pv and Ba_sv at 400 eV": 247.3, "Fe_sv_GW and Ba_sv_GW at 900 eV": 164.4}, "error_in_%": {"Fe and Ba_sv at 400 eV": 20.1, "Fe_pv and Ba_sv at 400 eV": 74.7, "Fe_sv_GW and Ba_sv_GW at 900 eV": 16.2}}, {"distance_Å": 1.1, "all_electrons_eV": 85.37, "VASP_eV": {"Fe and Ba_sv at 400 eV": 115.2, "Fe_pv and Ba_sv at 400 eV": 163.1, "Fe_sv_GW and Ba_sv_GW at 900 eV": 96.8}, "error_in_%": {"Fe and Ba_sv at 400 eV": 34.9, "Fe_pv and Ba_sv at 400 eV": 91.1, "Fe_sv_GW and Ba_sv_GW at 900 eV": 13.4}}, {"distance_Å": 1.2, "all_electrons_eV": 51.54, "VASP_eV": {"Fe and Ba_sv at 400 eV": 76.96, "Fe_pv and Ba_sv at 400 eV": 104.9, "Fe_sv_GW and Ba_sv_GW at 900 eV": 56.08}, "error_in_%": {"Fe and Ba_sv at 400 eV": 49.3, "Fe_pv and Ba_sv at 400 eV": 103.5, "Fe_sv_GW and Ba_sv_GW at 900 eV": 8.8}}, {"distance_Å": 1.3, "all_electrons_eV": 30.61, "VASP_eV": {"Fe and Ba_sv at 400 eV": 49.92, "Fe_pv and Ba_sv at 400 eV": 64.81, "Fe_sv_GW and Ba_sv_GW at 900 eV": 32.05}, "error_in_%": {"Fe and Ba_sv at 400 eV": 63.1, "Fe_pv and Ba_sv at 400 eV": 111.7, "Fe_sv_GW and Ba_sv_GW at 900 eV": 4.7}}, {"distance_Å": 1.4, "all_electrons_eV": 17.42, "VASP_eV": {"Fe and Ba_sv at 400 eV": 30.96, "Fe_pv and Ba_sv at 400 eV": 38.07, "Fe_sv_GW and Ba_sv_GW at 900 eV": 17.77}, "error_in_%": {"Fe and Ba_sv at 400 eV": 77.7, "Fe_pv and Ba_sv at 400 eV": 118.5, "Fe_sv_GW and Ba_sv_GW at 900 eV": 2.0}}, {"distance_Å": 1.5, "all_electrons_eV": 9.06, "VASP_eV": {"Fe and Ba_sv at 400 eV": 18.1, "Fe_pv and Ba_sv at 400 eV": 21.02, "Fe_sv_GW and Ba_sv_GW at 900 eV": 9.104}, "error_in_%": {"Fe and Ba_sv at 400 eV": 99.8, "Fe_pv and Ba_sv at 400 eV": 132.0, "Fe_sv_GW and Ba_sv_GW at 900 eV": 0.5}}, {"distance_Å": 1.6, "all_electrons_eV": 3.812, "VASP_eV": {"Fe and Ba_sv at 400 eV": 9.714, "Fe_pv and Ba_sv at 400 eV": 10.66, "Fe_sv_GW and Ba_sv_GW at 900 eV": 3.806}, "error_in_%": {"Fe and Ba_sv at 400 eV": 154.8, "Fe_pv and Ba_sv at 400 eV": 179.6, "Fe_sv_GW and Ba_sv_GW at 900 eV": -0.2}}, {"distance_Å": 1.8, "all_electrons_eV": -1.226, "VASP_eV": {"Fe and Ba_sv at 400 eV": 1.295, "Fe_pv and Ba_sv at 400 eV": 1.259, "Fe_sv_GW and Ba_sv_GW at 900 eV": -1.217}}, {"distance_Å": 2.0, "all_electrons_eV": -2.673, "VASP_eV": {"Fe and Ba_sv at 400 eV": -1.517, "Fe_pv and Ba_sv at 400 eV": -1.548, "Fe_sv_GW and Ba_sv_GW at 900 eV": -2.652}}, {"distance_Å": 2.2, "all_electrons_eV": -2.87, "VASP_eV": {"Fe and Ba_sv at 400 eV": -2.303, "Fe_pv and Ba_sv at 400 eV": -2.305, "Fe_sv_GW and Ba_sv_GW at 900 eV": -2.84}}]}, "notes_on_the_results": {"doubts": ["At 2, 2.2 Å a coupled-cluster amplitude is over 0.25, so one determinant describes the pair poorly, and MP2 and CCSD(T) are less sure there.", "At 1.3, 1.4, 1.5, 1.6, 1.8 Å MP2 is over 1.5 eV and over 10% from CCSD(T), so its second order isn't enough there."]}, "run_times": ["a free atom's levels in PySCF, in r²SCAN and then Hartree–Fock, to choose its frozen core, 2 runs (1 atoms): 6 to 9 s each on 16 vCPUs (AMD EPYC).", "all-electron runs of a free atom in PySCF: a search of its configurations in r²SCAN, and then LDA, PBE0, ωB97M-V, Hartree–Fock, MP2 and CCSD(T), 2 runs (1 atoms): 74 to 110 s each on 16 vCPUs (Intel Xeon).", "all-electron runs of the pair at each distance in PySCF: a search of its configurations in r²SCAN, and then LDA, PBE0, ωB97M-V, Hartree–Fock, MP2 and CCSD(T) (2 atoms): 9,331 s on 32 vCPUs (AMD EPYC).", "a search of the pair's configurations, in all-electron Hartree–Fock in PySCF (2 atoms): 3,707 s on 16 vCPUs (AMD EPYC).", "all-electron runs of a free atom in PySCF, from each high-spin filling of its s and d orbitals: r²SCAN, LDA, PBE0, ωB97M-V, Hartree–Fock, MP2 and CCSD(T) (1 atoms): 98 s on 16 vCPUs (AMD EPYC).", "all-electron r²SCAN single points without spin in PySCF, of the pair and its atoms (2 atoms): 368 s on 16 vCPUs (Intel Xeon)."]}